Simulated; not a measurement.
{"formula": "Rb3Na3CdI8", "space_group": "R-3m", "property": "orbital make-up of the electronic states", "method": {"name": "r²SCAN+rVV10, with Löwdin's projections of the states", "program": "our DFT code", "known_error": "In our tests on 61 crystals, our DFT code and VASP agreed within 0.05 eV on a centre and 1 point on a share nine times in ten, but another choice of orbitals often changes a share by 10 to 60% of itself, and typically moves a centre by 0.1 eV, or by 0.3 for an early metal's d and 0.7 for a metal's p."}, "notes": ["Our DFT code projects the states on free atoms' orbitals, made orthogonal by Löwdin's method, and our own script averages over energy, so counts and shares are approximate.", "A shell's centre is the mean energy of the middle 80% of its filled states, over all its element's atoms, and its marks are the means around their 10% and 90% points. Its count includes its share of the bonds, so a formally empty shell has one too.", "In our tests against measurement (in arXiv:1505.05245 and arXiv:2007.11150), r²SCAN put the d states of Zn and Cd 1.6 to 3.2 eV too high.", "Energies are from the valence-band top, and states are counted down to −17 eV. A shell may have gaps between its marks, so its centre is a mean and needn't be a level. Weight in a distant band can pull a mark far out, and the centre too.", "The shares of the highest filled and the lowest empty state are means over any states that are degenerate with them. Those within 0.3 eV can differ, since a flatter band nearby can outweigh that state.", "These states are calculated without spin–orbit coupling, which would split I 5p and Rb 4p.", "The remaining notes are on the crystal's structure and ground state.", "The gap of a halide in r²SCAN+rVV10 is typically 25 to 35% too narrow, by our tests.", "With spin–orbit coupling a gap in r²SCAN+rVV10 is usually too narrow, so it needn't be nearer the real one than the gap without."], "caution": "Some of these results are doubtful; see the notes after them.", "values": {"filled_shells": {"Rb 4p": {"electrons_per_atom": 6.0, "centre_eV": -9.68, "lower_mark_eV": -9.9, "upper_mark_eV": -9.6}, "Cd 4d": {"electrons_per_atom": 10.0, "centre_eV": -7.31, "lower_mark_eV": -7.4, "upper_mark_eV": -7.3}, "I 5p": {"electrons_per_atom": 5.7, "centre_eV": -0.82, "lower_mark_eV": -1.8, "upper_mark_eV": -0.2}}, "shares_within_0.3_eV_of_the_valence_band_top_percent": {"I 5p": 98, "Cd 4d": 1, "the rest": 1}, "shares_within_0.3_eV_of_the_conduction_band_bottom_percent": {"I 5p": 28, "the rest": 72}, "shares_of_the_highest_filled_state_percent": {"I 5p": 98, "Cd 4d": 2}, "shares_of_the_lowest_empty_state_percent": {"I 5p": 26, "the rest": 74}}, "structure": {"cell": {"a": 9.266, "c": 25.009}, "sites": [["Rb", "9d", 0.5, 0, 0.5], ["Na", "9e", 0.5, 0, 0], ["Cd", "3a", 0, 0, 0], ["I", "6c", 0, 0, 0.2623], ["I", "18h", 0.1579, 0.8421, 0.0675]], "relaxed_in": "r²SCAN+rVV10", "starting_structure": "a calculated one from the Alexandria database"}, "ground_state": {"method": "r²SCAN+rVV10", "program": "our DFT code", "energy_above_hull_meV_per_atom": 34, "magnetic_order": "none"}, "notes_on_the_results": {"notes": ["The highest energy at which Rb 4p holds most of the states is −9.47 eV, and the next band begins 2.10 eV above that.", "The rest of the states lies in shells that aren't named, such as most elements' outer s, or in no orbital, as between the atoms. At the conduction-band bottom it is so large that the named shells are a poor description. Most metals' empty p shells aren't projected on, so their neighbours' counts and shares take in part of that weight."]}, "run_times": {"this_property": ["Our DFT code, r²SCAN+rVV10 single point with density of states (15 atoms, 4×4×4 k-mesh, 8×8×8 k-mesh for the density of states): 78 s on 16 vCPUs (Intel Xeon)."]}}